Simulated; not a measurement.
{"formula": "Nd2Co3Ge5", "space_group": "Ibam", "property": "magnetic moments under pressure", "method": {"name": "r²SCAN, from cells of slightly less and more volume with the shape and atoms relaxed, at 0 K", "program": "our DFT code", "known_error": "In our tests of r²SCAN on three strongly magnetic metals, the net moment's fall with pressure was within 12% of the measured one in two of them, but three times too small in YFe₂, and in 29 crystals whose d ln m/d ln V was 1 or more, another meta-GGA found no magnetic order in half, and typically differed by a factor of two in the rest; none of those tests used our PAW files with 4f in the core."}, "notes": ["The remaining notes are on the crystal's structure and ground state.", "Nd is calculated as trivalent, with its 4f electrons held in the core, so their moment and levels are left out. Its PAW file is pslibrary's, regenerated with an added f projector that was set by agreement with VASP.", "r²SCAN puts the magnetic metals Cr, Fe and Co too low in energy beside many of their compounds, so one that has been made can seem unstable, most of all where that element is among its competing phases.", "r²SCAN can give a metal moments that are too large, or that the real one lacks, and can choose the wrong order."], "caution": "The crystal's structure or ground state is in some doubt; see the notes after the results.", "structure": {"cell": {"a": 9.72, "b": 11.806, "c": 5.888}, "sites": [["Nd", "8j", 0.2383, 0.367, 0], ["Co", "4a", 0, 0, 0.25], ["Co", "8j", 0.1074, 0.6362, 0], ["Ge", "4b", 0.5, 0, 0.25], ["Ge", "8g", 0, 0.2355, 0.25], ["Ge", "8j", 0.1573, 0.0987, 0]], "relaxed_in": "r²SCAN", "starting_structure": "a calculated one from the Materials Project"}, "values": {"log_moment_slope_with_log_volume": 2.21, "hydrostatic_bulk_modulus_GPa": 116}, "ground_state": {"method": "r²SCAN", "program": "our DFT code", "energy_above_hull_meV_per_atom": 5, "magnetic_order_without_4f_moments": "ferromagnetic", "kind_of_order_is_decided_in_this_method": false}, "notes_on_the_results": {"notes": ["With 2% less and more volume (steps of 0.02 in ln V), and the shape and atoms relaxed, in the same magnetic order, the pressure changes by +2.43 and −2.20 GPa, which is a bulk modulus of 116 GPa. Each 1% of volume changes a by 0.26%, b by 0.34% and c by 0.40%.", "The integral of the spin density's size, which is 0.15 μB per atom, changes by −3.92% when squeezed and by +4.92% when stretched, so d ln m/d ln V is 2.21. The net moment changes by −0.014 and +0.006 μB per formula unit.", "The remaining notes are on the crystal's structure and ground state.", "The crystal's relaxation began in space group C2/c with 20 atoms in the primitive cell, and ended within 0.03 Å of the higher symmetry of space group Ibam.", "The magnetic order is undecided, since the lowest states are too close to rank with confidence."]}, "run_times": {"this_property": ["Our DFT code, r²SCAN relaxation in a fixed cell, 6 runs (20 atoms, 288 k-points, spin-polarised): from 44 s (2 steps) to 2.8 min (4 steps) on 16 vCPUs, summing to 9.8 min."]}}